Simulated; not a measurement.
{"formula": "Y2S2BrCl", "space_group": "Pmm2", "property": "Bader charges", "method": {"name": "r²SCAN+rVV10, with Bader's analysis of the density", "program": "our DFT code", "known_error": "In our tests on over 100 crystals, our DFT code's and VASP's mean charges of an element differed by 0.01 e in the median, and by about 0.3 e at most, in perchlorates, where our DFT code's match a calculation with all the electrons."}, "notes": ["A Bader charge is not an oxidation state: in a salt it's usually smaller, and in an alloy it also counts how the atoms share the space.", "Our own script averages the atoms' charges, and gives any maximum of the density on a bond between two like atoms of a non-metal or metalloid to those atoms.", "The remaining notes are on the crystal's structure and ground state.", "The gap in r²SCAN+rVV10 is typically 20 to 30% too narrow, by our tests."], "caution": "The crystal's structure or ground state is in some doubt; see the notes after the results.", "structure": {"cell": {"a": 4.03, "b": 5.354, "c": 7.711}, "sites": [["Y", "1a", 0, 0, 0], ["Y", "1d", 0.5, 0.5, 0.2982], ["S", "1b", 0, 0.5, 0.0585], ["S", "1c", 0.5, 0, 0.243], ["Br", "1b", 0, 0.5, 0.5518], ["Cl", "1c", 0.5, 0, 0.7746]], "relaxed_in": "r²SCAN+rVV10", "starting_structure": "a calculated one from the Open Quantum Materials Database"}, "values": {"mean_charges_e": {"Y": 2.08, "S": -1.35, "Br": -0.71, "Cl": -0.75}, "mean_basin_volumes_Å3": {"Y": 14.5, "S": 31.9, "Br": 39.3, "Cl": 33.5}}, "ground_state": {"method": "r²SCAN+rVV10", "program": "our DFT code", "energy_above_hull_meV_per_atom": 7, "magnetic_order": "none"}, "notes_on_the_results": {"notes": ["The remaining notes are on the crystal's structure and ground state.", "The crystal's relaxation moved far from the starting structure."]}, "run_times": {"this_property": ["Our DFT code, r²SCAN+rVV10 single point with Bader charges (6 atoms, 240 k-points): 21 s on 4 vCPUs (Intel Xeon)."]}}